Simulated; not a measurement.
{"formula": "CaSnN2", "space_group": "I-42d", "property": "electric field gradients and quadrupole couplings", "method": {"name": "r²SCAN", "program": "dft", "known_error": "In our tests on 74 crystals, 83 quadrupole couplings of various elements lay typically 10% from the measured ones, and within 25% four times in five, though small ones can be far off."}, "notes": ["The gradients are for atoms at rest. Vzz is the tensor's principal value of largest size. A coupling is the size of eQVzz/h, for the isotope's tabulated quadrupole moment Q (Stone, IAEA, INDC(NDS)-0833, 2021).", "Spin–orbit coupling is left out, which can move the gradients at and beside Sn. In our tests it moved some heavy elements' by next to nothing, and Bi's in Bi₂Se₃ by over half.", "The remaining notes are on the crystal's structure and ground state.", "The gap in r²SCAN is typically 20 to 30% too narrow, by our tests."], "caution": "Some of these results are doubtful; see the notes after them.", "structure": {"cell": {"a": 5.647, "c": 7.919}, "sites": [["Ca", "4a", 0, 0, 0], ["Sn", "4b", 0, 0, 0.5], ["N", "8d", 0.2964, 0.25, 0.125]], "relaxed_in": "r²SCAN", "starting_structure": "a calculated one from the Alexandria database"}, "values": {"sites": {"Ca": {"Vzz_1e21_V_per_m2": 5.51, "asymmetry": 0.0, "isotope": "43Ca", "quadrupole_coupling_size_MHz": 5.43, "highest_NQR_line_MHz": 1.16}, "Sn": {"Vzz_1e21_V_per_m2": 8.17, "asymmetry": 0.0}, "N": {"Vzz_1e21_V_per_m2": 3.77, "asymmetry": 0.84, "Vzz_axis": "at 34° to its shortest bond (to Sn)", "isotope": "14N", "quadrupole_coupling_size_MHz": 1.86, "highest_NQR_line_MHz": 1.79}}}, "ground_state": {"method": "r²SCAN", "program": "dft", "energy_above_hull_meV_per_atom": 48, "magnetic_order": "none"}, "notes_on_the_results": {"notes": ["By Löwdin's projections, N's p orbital along the axis of Vzz holds 1.33 electrons, and the two across it 1.53 each on average. These counts move charge from anions to cations, so they compare only between sites with like neighbours, and to about 0.03 electron. In our tests such counts followed large changes of a gradient, but not always those of about 10%.", "Where the asymmetry is near 1, Vzz's sign and axis say little.", "The remaining notes are on the crystal's structure and ground state.", "The crystal lies 48 meV per atom above another structure of this formula, one from Alexandria in space group R-3m."]}, "run_times": {"this_property": ["r²SCAN single point with electric field gradients (8 atoms, 7×7×7 k-mesh): 9 s on 4 vCPUs (Intel Xeon).", "r²SCAN single point (8 atoms, 7×7×7 k-mesh): 13 s on 4 vCPUs (Intel Xeon).", "Together these used 88 vCPU-seconds."]}}